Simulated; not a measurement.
{"formula": "Li6CrCl8", "space_group": "I4/mmm", "property": "relaxed structure and formation energy", "method": {"name": "r²SCAN+U (U = 1 eV on Cr)", "program": "dft", "known_error": "On oxides and halides with a U in our tests, it missed measured formation enthalpies by 0.03 eV per atom and volumes by 1% on average. Its competing phases and elements may have used any of our builds. Put on one zero, their energies agreed within 0.13 meV per atom in nine of ten, but about one magnetic run in fifty ended in another state."}, "notes": ["A learned potential took the relaxation's first steps, and DFT finished it. No distortion of lower symmetry was looked for, except any that an order of spins or orbitals brings, so the crystal may be unstable against one.", "The hull is built from a list of measured and predicted phases of these elements, in the same method. Most of those were relaxed by a learned potential and then loosely by DFT, which in a few left the potential's cell as it was.", "The energies of the metals with a U, and of O₂, F₂ and Cl₂, each have a shift that is fitted to measured formation enthalpies.", "A label such as Li1 counts that element's sites, in the structure's order.", "The formation energy is relative to bcc Li, Cr's fitted energy and Cl₂'s fitted energy.", "In our tests on five chlorides and bromides, the gap in r²SCAN with a U was up to 1.5 eV too narrow.", "r²SCAN+U can choose the wrong magnetic order, or give one to a crystal that really has none.", "With a U, an order of the d orbitals can distort a crystal far more than it really does."], "caution": "Some of these results are doubtful; see the notes after them.", "structure": {"cell": {"a": 7.184, "c": 10.532}, "sites": [["Li", "4c", 0, 0.5, 0], ["Li", "8f", 0.25, 0.25, 0.25], ["Cr", "2a", 0, 0, 0], ["Cl", "4d", 0, 0.5, 0.25], ["Cl", "4e", 0, 0, 0.2566], ["Cl", "8h", 0.2382, 0.2382, 0]], "relaxed_in": "r²SCAN+U (U = 1 eV on Cr)", "before_relaxation": {"source": "a calculated one from the Alexandria database", "space_group": "Fm-3m", "cell": {"a": 10.341}, "sites": [["Li", "24d", 0, 0.25, 0.25], ["Cr", "4a", 0, 0, 0], ["Cl", "8c", 0.25, 0.25, 0.25], ["Cl", "24e", 0.2421, 0, 0]]}}, "values": {"formation_energy_eV_per_atom": -1.91, "energy_above_hull_meV_per_atom": 8, "band_gap_eV": 1.23, "gap_is_direct": false, "least_direct_gap_eV": 1.35, "density_g_per_cm3": 2.3, "volume_Å3_per_atom": 18.12, "magnetic_order": "ferromagnetic", "kind_of_order_is_decided_in_this_method": true, "net_moment_μB_per_formula_unit": 4.0, "dimensions_of_bonding": 3, "is_polar": false, "nearest_neighbours_Å": {"Cr–Cl": 2.42, "Li–Cl": 2.54}, "neighbours": {"Li1": "6 Cl (4 at 2.54 and 2 at 2.63 Å) [LiCl₆ octahedron, angles 85 to 95°]", "Li2": "6 Cl (4 at 2.54 and 2 at 2.64 Å) [LiCl₆ octahedron]", "Cr": "6 Cl (4 at 2.42 and 2 at 2.70 Å) [CrCl₆ octahedron, uneven bonds]", "Cl1": "6 Li (4 at 2.54 and 2 at 2.63 Å)", "Cl2": "4 Li at 2.54 Å and 1 Cr at 2.70 Å", "Cl3": "1 Cr at 2.42 Å and 4 Li (2 at 2.54 and 2 at 2.64 Å)"}, "shortest_distances_of_other_pairs_Å": {"Li–Li": 3.59, "Li–Cr": 3.59}, "lowest_mixture_of_other_formulas": [{"formula": "LiCl", "space_group": "Fm-3m", "share_of_atoms": 0.533, "formation_energy_eV_per_atom": -2.059, "structure_is_from": "the Materials Project"}, {"formula": "Li2CrCl4", "space_group": "C2/c", "share_of_atoms": 0.467, "formation_energy_eV_per_atom": -1.757, "structure_is_from": "the Materials Project"}], "energy_above_that_mixture_meV_per_atom": 8}, "notes_on_the_results": {"notes": ["The crystal's relaxation began in space group Fm-3m with 15 atoms in the primitive cell, and didn't keep that symmetry.", "Through its 6 Cl, each Li shares edges with 8 Li and 2 Cr, and corners with 6 Li (Li–Cl–Li 175 to 180°). Through its 6 Cl, Cr shares edges with 12 Li.", "No other structure of this formula was found to lie lower.", "The spins lie 7.2 Å or more apart and hardly couple, so they would be paramagnetic at all but the lowest temperatures.", "Occupations of the d shells' natural orbitals, out of 1 for each spin, with U = 1 eV on Cr: Cr, majority 0.99 × 3, 0.98, 0.27 and minority 0.17, 0.10, 0.05, 0.04 × 2.", "The electrons with a U may settle in several states, and this is the lowest that a search found in this cell. The orbitals with a U have less symmetry than the starting structure, and the atoms were free to follow.", "The band gap is indirect, from Γ to the zone-boundary point k = (0.5, 0.5, 0.5). Both edges of the gap belong to the majority spin. The least direct gap within one spin lies at the zone-boundary point k = (0.5, 0.5, 0.5). Here k is in the reciprocal axes of the conventional cell."]}, "run_times": {"relaxation_and_ground_state": ["The learned potential PET-OMat, first guess at the structure, which DFT may not use (15 atoms): 13 s on 4 vCPUs (AMD EPYC).", "r²SCAN+U single point (15 atoms, 4×4×4 k-mesh, spin-polarised): 24 s on 4 vCPUs (Intel Xeon).", "r²SCAN+U search for the lowest filling of the orbitals, 3 runs (15 atoms, 2×2×2 k-mesh, spin-polarised, light settings): 11 to 66 s each on 4 vCPUs (Intel Xeon), summing to 97 s.", "r²SCAN+U single point, 14 runs (spin-polarised): from 11 s (15 atoms, 3×3×3 k-mesh, light settings) to 28 s (30 atoms, 16 k-points, light settings) on 4 vCPUs (Intel Xeon), summing to 4.5 min.", "r²SCAN+U single point, 4 runs (spin-polarised): from 4 s (30 atoms, 16 k-points, light settings) to 73 s (60 atoms, 64 k-points) on 16 vCPUs, summing to 2.0 min.", "r²SCAN+U relaxation, 4 runs (15 atoms, spin-polarised): from 9 s (144 k-points, 2 steps) to 11 s (4×4×4 k-mesh, 5 steps) on 16 vCPUs, summing to 39 s.", "r²SCAN+U single point with band energies, 2 runs (15 atoms, 256 k-points, spin-polarised): 11 s (bands at 21 k-points) and 17 s (bands at 42 k-points) on 16 vCPUs (Intel Xeon).", "Together these used 77 vCPU-minutes."]}}